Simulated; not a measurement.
{"formula": "LaPdAu3", "space_group": "P2_1/m", "property": "Bader charges", "method": {"name": "r²SCAN, with Bader's analysis of the density", "program": "our DFT code", "known_error": "In our tests on over 100 crystals, our DFT code's and VASP's mean charges of an element differed by 0.01 e in the median, and by about 0.3 e at most, in perchlorates, where our DFT code's match a calculation with all the electrons."}, "notes": ["Sites are numbered by element in the order of the structure's list, and are given only where an element's atoms differ by 0.05 e or more.", "A Bader charge is not an oxidation state: in a salt it's usually smaller, and in an alloy it also counts how the atoms share the space.", "Our own script averages the atoms' charges, and gives any maximum of the density on a bond between two like atoms of a non-metal or metalloid to those atoms.", "Electrons between the atoms, as in an electride, count as an atom's unless the density has a maximum there.", "The values leave out spin–orbit coupling."], "values": {"mean_charges_e": {"La": 1.68, "Pd": -0.46, "Au": -0.4}, "charges_of_unlike_sites_e": {"Au1": -0.45, "Au2": -0.38}, "mean_basin_volumes_Å3": {"La": 20.6, "Pd": 19.1, "Au": 21.4}}, "structure": {"cell": {"a": 5.466, "b": 5.558, "c": 7.253, "beta": 109.44}, "sites": [["La", "2e", 0.2385, 0.25, 0.1673], ["Pd", "2e", 0.6316, 0.25, 0.9589], ["Au", "2e", 0.6755, 0.25, 0.6013], ["Au", "4f", 0.1944, 0.0062, 0.6937]], "relaxed_in": "r²SCAN", "starting_structure": "a calculated one from the Alexandria database"}, "ground_state": {"method": "r²SCAN", "program": "our DFT code", "energy_above_hull_meV_per_atom": 99, "magnetic_order": "none"}, "run_times": {"this_property": ["Our DFT code, r²SCAN single point with Bader charges (10 atoms, 420 k-points): 20 s on 16 vCPUs (Intel Xeon)."]}}